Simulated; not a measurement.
{"formula": "Fe2AlB2", "space_group": "Cmmm", "property": "surface energy and work function", "of": {"face": "(0 0 1)", "terminations": ["AlB2, with 2 Fe at 1.43 Å beneath it as cut", "2 Fe, with AlB2 at 1.43 Å beneath it as cut"]}, "method": {"name": "r²SCAN on a slab", "program": "dft", "known_error": "In our r²SCAN tests on four faces of Fe and Ni, work functions were 0.25 to 1.0 eV too low, and Fe's mean surface energy matched measurement; other magnets' are untested."}, "notes": ["The slab was started in the crystal's magnetic order, and no other was tried at the face.", "The surface stress is rough: in our test on one face of a metal, it went from 0.8 to 1.9 N/m with the mesh and the thickness.", "The moments are sizes, for each element's outermost atoms, however deep those lie. Each is within a sphere whose radius is about 0.4 of its atom's shortest bond, so a change in that bond at the face changes the value by that alone.", "The cut breaks 38.0 Fe–B (2.13 to 2.15 Å), 25.3 Fe–Al (2.59 Å), 12.7 Fe–Fe (2.86 Å) and 6.3 Al–Al (2.86 Å) bonds per nm², for the two new faces together.", "The slab's two sides differ, so its energy and stress are their means, and any pair of numbers is in the order of the terminations.", "The slab is bare and stoichiometric. A learned potential (PET-OMat) chose its cut and starting positions, from which r²SCAN relaxed it, with its middle held. A reconstruction may have been missed, and no other thickness was tried.", "The remaining notes are on the crystal's structure and ground state.", "r²SCAN can give a metal moments that are too large, or that the real one lacks, and can choose the wrong order."], "structure": {"cell": {"a": 2.89, "b": 10.94, "c": 2.864}, "sites": [["Fe", "4i", 0, 0.1472, 0], ["Al", "2c", 0.5, 0, 0.5], ["B", "4j", 0, 0.2943, 0.5]], "relaxed_in": "r²SCAN", "starting_structure": "a measured one from the Crystallography Open Database", "slab": {"atoms": 20, "thickness_A": 11.5, "surface_cell": {"a": 2.89, "b": 5.66, "gamma": 75.2}}}, "values": {"mean_surface_energy_J_per_m2": 3.22, "work_function_eV": [4.78, 4.14], "mean_tensile_surface_stress_averaged_over_directions_N_per_m": 0.8, "outer_atoms_move_out_from_slab_middle_A": [{"Al": -0.03, "B": 0.05}, {"Fe": -0.01}], "moment_within_spheres_of_topmost_atoms_μB": [{"Fe": 1.9}, {"Fe": 2.54}], "their_moment_within_spheres_in_the_crystal_μB": [{"Fe": 1.56}, {"Fe": 1.56}]}, "ground_state": {"method": "r²SCAN", "program": "dft", "energy_above_hull_meV_per_atom": 0, "magnetic_order": "ferromagnetic"}, "notes_on_the_results": {"notes": ["Another cut of this face gives 3.03 J/m².", "Another cut of this face gives 3.21 J/m²."]}, "run_times": {"this_property": ["The learned potential PET-OMat, first guess at the structure, which DFT may not use (5 atoms): 12 s on 4 vCPUs (Intel Xeon).", "The learned potential PET-OMat, screening and relaxations of candidate slabs, 3 runs (at most 96 atoms): from 39 s (1 face) to 2.8 min (13 faces) on 16 vCPUs (AMD EPYC), summing to 4.5 min.", "r²SCAN relaxation in a fixed cell, 6 runs (spin-polarised, cell with vacuum): from 46 s (10 atoms, 169 k-points, 5 steps) to 8.8 min (30 atoms, 63 k-points, 6 steps) on 16 vCPUs (AMD EPYC), summing to 25 min.", "r²SCAN single point, 11 runs (spin-polarised): from 16 s (5 atoms, 4,370 k-points) to 3.9 min (20 atoms, 190 k-points, cell with vacuum) on 16 vCPUs, summing to 12 min.", "Together these used 11 vCPU-hours.", "These runs were for 6 cuts of its faces together."]}}